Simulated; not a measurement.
{"formula": "BaLa2YRu", "space_group": "P4/mmm", "property": "electric field gradients and quadrupole couplings", "method": {"name": "r²SCAN", "program": "dft", "known_error": "In our tests on 74 crystals, 83 quadrupole couplings of various elements lay typically 10% from the measured ones, and within 25% four times in five, though small ones can be far off."}, "notes": ["The gradients are for atoms at rest. Vzz is the tensor's principal value of largest size. A coupling is the size of eQVzz/h, for the isotope's tabulated quadrupole moment Q (Stone, IAEA, INDC(NDS)-0833, 2021)."], "caution": "Some of these results are doubtful; see the notes after them.", "values": {"sites": {"Ba": {"Vzz_1e21_V_per_m2": 2.77, "asymmetry": 0.0, "isotope": "137Ba", "quadrupole_coupling_size_MHz": 15.8, "highest_NQR_line_MHz": 7.89}, "La": {"Vzz_1e21_V_per_m2": -2.9, "asymmetry": 0.84, "Vzz_axis": "along c", "isotope": "139La", "quadrupole_coupling_size_MHz": 14.4, "highest_NQR_line_MHz": 2.86}, "Y": {"Vzz_1e21_V_per_m2": -14.3, "asymmetry": 0.0}, "Ru": {"Vzz_1e21_V_per_m2": -5.97, "asymmetry": 0.0, "isotope": "101Ru", "quadrupole_coupling_size_MHz": 66.5, "highest_NQR_line_MHz": 19.9}}}, "structure": {"cell": {"a": 5.627, "c": 5.749}, "sites": [["Ba", "1a", 0, 0, 0], ["La", "2e", 0, 0.5, 0.5], ["Y", "1c", 0.5, 0.5, 0], ["Ru", "1d", 0.5, 0.5, 0.5]], "relaxed_in": "r²SCAN", "starting_structure": "a calculated one from the Alexandria database"}, "ground_state": {"method": "r²SCAN", "program": "dft", "energy_above_hull_meV_per_atom": 96, "magnetic_order": "none"}, "notes_on_the_results": {"notes": ["At Ba, Y and Ru, a coarser mesh of k-points may change the gradient by up to a quarter, or by 0.04 × 10²¹ V/m² where it is small.", "Where the asymmetry is near 1, Vzz's sign and axis say little."]}, "run_times": {"this_property": ["r²SCAN single point with electric field gradients, 2 runs (5 atoms): 19 s (1,008 k-points) and 22 s (2,178 k-points) on 4 vCPUs."]}}